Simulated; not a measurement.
{"formula": "CrZrO4", "space_group": "P2/c", "property": "magnetic ground state among collinear orders", "method": {"name": "r²SCAN+U (U = 1 eV on Cr)", "program": "dft", "known_error": "On oxides and halides with a U in our tests, it told rightly whether a magnet has a net moment or is an antiferromagnet in 158 of 184, missed measured ordered moments by 0.3 μB on average, and gave an order to 10 of 11 that really have none. Its competing phases and elements may have used any of our builds. Put on one zero, their energies agreed within 0.13 meV per atom in nine of ten, but about one magnetic run in fifty ended in another state."}, "notes": ["The moments are spins alone, and a site's is that within a sphere whose radius is about 0.4 of its atom's shortest bond.", "A label such as O1 counts that element's sites, in the structure's order."], "caution": "Some of these results are doubtful; see the notes after them.", "values": {"magnetic_order": "antiferromagnetic", "kind_of_order_is_decided_in_this_method": true, "net_moment_μB_per_formula_unit": 0.0, "site_moments_μB": {"Cr": [1.67, -1.67], "O1": [0.04, -0.04]}, "list_of_orders": [{"order": "the ground state's order (spins opposed in none of the Cr–Cr pairs at 3.14 Å, all at 4.11 Å and none at 4.80 Å)", "energy_meV_per_magnetic_atom": -2.8}, {"order": "spins opposed in none of the Cr–Cr pairs at 3.14 Å, all at 4.11 Å and all at 4.80 Å", "energy_meV_per_magnetic_atom": -0.8}, {"order": "parallel spins", "energy_meV_per_magnetic_atom": 0}, {"order": "spins opposed in none of the Cr–Cr pairs at 3.14 Å, none at 4.11 Å and all at 4.80 Å", "energy_meV_per_magnetic_atom": 3.0}, {"order": "spins opposed in all of the Cr–Cr pairs at 3.14 Å, all at 4.11 Å and none at 4.80 Å", "energy_meV_per_magnetic_atom": 19.9}]}, "structure": {"cell": {"a": 4.8, "b": 5.145, "c": 5.019, "beta": 97.66}, "sites": [["Cr", "2e", 0, 0.1835, 0.25], ["Zr", "2f", 0.5, 0.7279, 0.25], ["O", "4g", 0.2431, 0.0571, 0.0174], ["O", "4g", 0.2556, 0.4227, 0.4031]], "relaxed_in": "r²SCAN+U (U = 1 eV on Cr)", "starting_structure": "a calculated one from the Alexandria database"}, "ground_state": {"method": "r²SCAN+U", "program": "dft", "energy_above_hull_meV_per_atom": 68}, "notes_on_the_results": {"notes": ["By their coarse meshes of k-points, the list's energies can be several meV off.", "Spins are parallel out to 3.14 Å, and opposed in all of the Cr–Cr pairs at 4.11 Å and in none at 4.80 Å. The spins form (010) layers 1.9 to 3.3 Å apart, two up and two down.", "This is the lowest state found from 14 collinear starts. The list's distances and energies, per Cr, are from rougher runs with fewer k-points, on the structure relaxed from parallel spins. With the full k-points, and relaxed only where that promised a gain, this state lies 2.8 meV per Cr below parallel spins. Relaxing this order promised next to no gain, so its structure is the one to which the parallel start relaxed. The list leaves out further states, from +5.8 up.", "The electrons with a U may settle in several states, and this is the lowest that a search found in this cell.", "In our tests on oxides of tetravalent or pentavalent Cr, so narrow a gap in r²SCAN with a U was typically a quarter of HSE06's. So it may be several times too narrow, though the only one that we could set against measurement was too wide."]}}